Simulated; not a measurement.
{"material": "Pnma GeSe(100) on R-3 CaPtF₆(10-11)", "family": "junctions of semiconductors and insulators", "design": {"substrate": "CaPtF6", "film": "GeSe", "fit": 1}, "method": "One abrupt interface between two stoichiometric slabs in vacuum, at 0 K, with the film strained to the substrate. Indices are on the axes of each space group's standard setting. Each crystal was relaxed beforehand in r²SCAN+rVV10 in VASP. The learned potential PET-MAD ranked its faces and endings, and with D3 chose the arrangement, and but for magnetic metals and some other magnets set the film's thinning and inner displacements and each slab's far face, which DFT holds as they are. r²SCAN+rVV10 in our DFT code (PAW, 480 eV, dipole correction) relaxed up to 6 Å on each side of the interface, and the same atoms of each slab alone, for up to three pairs of endings. The values are those of the pair with the highest work of separation less the cost of its two cuts, which is the potential's less what the bare slabs gain in DFT. Band edges are those of the unstrained bulk crystals in HSE06, plus any spin–orbit shift from r²SCAN in VASP, lined up by the atoms' potentials in each slab's middle, and followed to the interface along any field there.", "check_against_measurements": {"summary": "The valence offsets were compared with published measurements on 103 pairs, whatever face was measured, and the conduction offsets on 40, many of them derived from measured gaps. They were 0.91 and 0.93 eV off (root mean square). Half of the valence offsets were within 0.38 eV, but 19 missed by over 1 eV, and the worst by 3.9 eV. Sorted afterwards, those with a face that is said to be made neutral by a partly filled plane, or with a warning of a field, did no better than predicting no change, and those with a gap of over 6 eV were about 1.2 eV off. The work and the dipole are unchecked. About a fifth of the library was added after this comparison: most of its magnets, ordered alloys and semimetals, every crystal of over 24 atoms, and those with Pr, Nd or a noble gas.", "properties": {"valence offset": {"bar": "missed, with a mean error in a change of 0.92 eV, against a bar of 0.35 and 1.76 for predicting no change", "least_change_taken_as_resolved": "0.95 eV"}, "conduction offset": {"bar": "missed, with a mean error in a change of 0.70 eV, against a bar of 0.35 and 1.42 for predicting no change", "least_change_taken_as_resolved": "0.95 eV"}}}, "known_limit": "Our DFT code often warns that a k-mesh, which is shifted off Γ, lacks the crystal's symmetry. For 107 bulk crystals with that warning, the HSE06 gaps were within 0.1 eV of VASP's. Its effect on the slabs is untested.", "warnings": ["Nothing tests how far the two crystals would react in time, or whether this interface could be grown. Other faces, endings or oxygen contents can give very different values."], "caution": "Some of these results are doubtful; see the notes after them.", "substrate": {"formula": "CaPtF6", "space_group": "R-3", "lattice_lengths_A": [5.068, 5.068, 14.946], "face": "(10-11)", "cells_in_the_ending": 2, "outer_planes_before_relaxing": "Ca, F₂ at 0.4 Å, F₂ at 1.2 Å, Pt₂F₂ at 2.0 Å", "on_the_relaxed_bare_face": "each element's outermost atom lies at a depth of 0.0 Å for F, 0.9 Å for Ca and 1.5 Å for Pt", "hse06_gap_eV": 4.65, "r2scan_rvv10_gap_without_spin_orbit_coupling_eV": 3.16, "spin_orbit_coupling_included": true, "bare_ionisation_energy_eV": 8.58, "bare_electron_affinity_eV": 3.93}, "film": {"formula": "GeSe", "space_group": "Pnma", "lattice_lengths_A": [10.904, 3.785, 4.571], "face": "(100)", "cells_in_the_ending": 1, "outer_planes_before_relaxing": "GeSe, GeSe at 2.6 Å", "on_the_relaxed_bare_face": "each element's outermost atom lies at a depth of 0.0 Å for Ge and 0.2 Å for Se", "note": "The lattice lengths are the unstrained crystal's, and the bare levels the strained film's.", "hse06_gap_eV": 1.33, "r2scan_rvv10_gap_without_spin_orbit_coupling_eV": 1.04, "spin_orbit_coupling_included": true, "bare_ionisation_energy_eV": 4.96, "bare_electron_affinity_eV": 3.63}, "fit": "3 cells of GeSe(100) on 2 of CaPtF₆(10-11), with [01-1] along [01-1-1], in 52.6 Å² and 140 atoms; the film is strained by +4.2% and −2.7% in the plane and −0.2% along its normal", "values": {"valence_offset_eV": 3.28, "conduction_offset_eV": -0.03, "work_of_separation_J_per_m2": 0.3, "shortest_distance_across_A": 2.74, "interface_dipole_eV": -0.33, "alignment": "between types I and II, as the two conduction edges are nearly level"}, "standard_errors": {}, "definitions": {"valence_offset_eV": "The film's valence edge less the substrate's.", "conduction_offset_eV": "The film's conduction edge less the substrate's.", "work_of_separation_J_per_m2": "The energy to part the interface into two relaxed slabs, with the film still strained.", "shortest_distance_across_A": "The shortest distance between an atom of the substrate and one of the film.", "interface_dipole_eV": "How far joining raises the film's levels against the substrate's, from where a common vacuum level puts them."}, "search": ["the learned potential PET-MAD, with D3's dispersion, relaxed 32 placings, and has a work of separation of 0.46 J/m² for this one", "CaPtF₆(10-11) is made neutral by a partly filled outer plane, and ends, before relaxing and in 2 cells of its face, in Ca, F₂ at 0.4 Å, F₂ at 1.2 Å, Pt₂F₂ at 2.0 Å", "GeSe ends, before relaxing and in one cell of its face, in GeSe, GeSe at 2.6 Å"], "other_endings": [], "bonding": "shortest distance across 2.74 Å (Ge–F, the film's atom first); contacts within 1.17 times their covalent radii and 0.7 Å of both atoms' shortest: Se–Ca 1.9 per nm² at 3.20 Å", "structure": {"cell_A": [[-2.534, 5.192, 0.0], [-7.601, -5.192, 0.0], [0.0, 0.0, 60.48]], "symbols": "Ca F F F F F F Pt Pt F F F F F F Ca Ca F F F F F F Pt Pt F F F F F F Ca Ca F F F F F F Pt Pt F F F F F F Ca Ca F F F F F F Pt Pt F F F F F F Ca Ca F F F F F F Pt Pt F F F F F F Ca Ge Se Se Ge Ge Se Se Ge Ge Se Se Ge Ge Se Se Ge Ge Se Se Ge Ge Se Se Ge Ge Se Se Ge Ge Se Se Ge Ge Se Se Ge Ge Se Se Ge Ge Se Se Ge Ge Se Se Ge Ge Se Se Ge Ge Se Se Ge Ge Se Se Ge", "substrate_atoms": 80, "positions_from_the_learned_potential_A": [[-5.15, -1.13, 7.72], [-7.09, -2.21, 7.12], [-3.49, -2.35, 6.82], [-9.1, 0.37, 8.01], [-4.11, 0.84, 7.3], [-5.58, -2.77, 9.21], [-3.74, 3.59, 8.06], [-7.41, -3.27, 8.74], [-4.99, 2.21, 8.36], [-1.61, 1.3, 8.46], [-6.25, 0.64, 8.68], [-8.17, -1.68, 9.58], [-3.38, -1.53, 9.34], [-7.47, -4.26, 10.4], [-4.08, 1.51, 9.91], [-2.31, 0.26, 10.49], [-7.72, 0.29, 10.5], [-5.81, -0.92, 11.03], [-3.32, 3.93, 10.95], [-6.77, 1.98, 11.7], [-1.69, 1.96, 11.78], [-3.5, -0.6, 12.4], [-8.57, -0.6, 12.4], [-5.07, -1.73, 12.65], [-2.53, 3.46, 12.65], [-6.63, -2.87, 12.89], [-4.1, 2.33, 12.89], [-5.92, -0.25, 13.58], [-0.86, -0.25, 13.58], [-4.36, -2.45, 14.31], [-1.83, 2.74, 14.31], [-7.6, -3.71, 14.75], [-5.07, 1.48, 14.75], [-3.24, 0.22, 15.19], [-8.31, 0.22, 15.19], [-4.21, 3.22, 15.92], [-6.75, -1.97, 15.92], [-0.97, 0.64, 16.61], [-6.04, 0.64, 16.61], [-2.53, -0.5, 16.86], [-7.6, -0.5, 16.86], [-4.1, -1.63, 17.1], [-9.17, -1.63, 17.1], [-3.39, 0.98, 17.79], [-8.46, 0.98, 17.79], [-1.83, -1.21, 18.52], [-6.89, -1.21, 18.52], [-5.07, -2.47, 18.96], [-2.53, 2.72, 18.96], [-8.31, -3.73, 19.4], [-5.78, 1.46, 19.4], [-9.28, -0.74, 20.14], [-4.21, -0.74, 20.14], [-6.04, -3.32, 20.82], [-3.5, 1.88, 20.82], [-7.6, -4.45, 21.07], [-5.07, 0.74, 21.07], [-1.56, -0.39, 21.31], [-6.63, -0.39, 21.31], [-8.47, -2.97, 21.95], [-5.92, 2.22, 22.03], [-9.34, 0.28, 22.77], [-4.34, -0.06, 22.72], [-2.42, -1.28, 23.13], [-7.81, -1.26, 23.15], [-6.04, -2.48, 23.84], [-2.64, 3.33, 23.44], [-6.75, 0.51, 24.34], [-2.02, 0.66, 24.17], [-3.83, -1.71, 25.02], [-8.45, -2.33, 25.34], [-5.12, -3.25, 25.35], [-2.67, 2.29, 25.06], [-8.92, 0.58, 25.72], [-4.53, 1.85, 24.58], [-5.94, -1.87, 26.46], [-3.41, 3.82, 25.94], [-6.61, 1.21, 26.85], [-2.98, 1.14, 26.65], [-4.92, 0.08, 25.86], [-4.78, 0.14, 53.66], [-5.47, 2.59, 53.45], [-4.22, -0.0, 51.2], [-1.83, 1.02, 50.99], [-5.92, 0.59, 48.18], [-3.54, 1.62, 47.9], [-2.28, -0.98, 45.69], [-2.96, 1.46, 45.42], [-4.82, 0.08, 42.73], [-5.5, 2.52, 42.46], [-4.24, -0.07, 40.25], [-1.87, 0.94, 39.98], [-5.92, 0.59, 37.29], [-3.54, 1.62, 37.02], [-2.28, -0.98, 34.8], [-2.96, 1.46, 34.53], [-4.9, 0.12, 31.7], [-5.55, 2.58, 31.59], [-4.26, -0.02, 29.22], [-1.87, 1.01, 28.98], [-6.47, -3.32, 53.66], [-7.16, -0.87, 53.45], [-5.91, -3.46, 51.2], [-6.06, 2.75, 50.99], [-7.61, -2.87, 48.18], [-5.23, -1.85, 47.9], [-6.5, 0.75, 45.69], [-4.65, -2.0, 45.42], [-6.51, -3.38, 42.73], [-7.19, -0.94, 42.46], [-5.93, -3.54, 40.25], [-6.09, 2.67, 39.98], [-7.61, -2.87, 37.29], [-5.23, -1.85, 37.02], [-6.5, 0.75, 34.8], [-4.65, -2.0, 34.53], [-6.57, -3.34, 31.74], [-7.27, -0.89, 31.47], [-6.0, -3.47, 29.3], [-6.11, 2.69, 29.11], [-3.09, 3.6, 53.66], [-1.25, 0.86, 53.45], [-2.53, 3.46, 51.2], [-7.75, -0.71, 50.99], [-1.69, -1.14, 48.18], [-9.45, -0.12, 47.9], [-8.19, -2.71, 45.69], [-8.87, -0.27, 45.42], [-3.13, 3.55, 42.73], [-1.28, 0.79, 42.46], [-2.55, 3.39, 40.25], [-7.78, -0.79, 39.98], [-1.69, -1.14, 37.29], [-9.45, -0.12, 37.02], [-8.19, -2.71, 34.8], [-8.87, -0.27, 34.53], [-3.14, 3.59, 31.67], [-1.33, 0.84, 31.53], [-2.65, 3.45, 29.2], [-7.88, -0.72, 28.96]], "relaxed_positions_A": [[-5.15, -1.13, 7.72], [-7.09, -2.21, 7.12], [-3.49, -2.35, 6.82], [-9.1, 0.37, 8.01], [-4.11, 0.84, 7.3], [-5.58, -2.77, 9.21], [-3.74, 3.59, 8.06], [-7.41, -3.27, 8.74], [-4.99, 2.21, 8.36], [-1.61, 1.3, 8.46], [-6.25, 0.64, 8.68], [-8.17, -1.68, 9.58], [-3.38, -1.53, 9.34], [-7.47, -4.26, 10.4], [-4.08, 1.51, 9.91], [-2.31, 0.26, 10.49], [-7.72, 0.29, 10.5], [-5.81, -0.92, 11.03], [-3.32, 3.93, 10.95], [-6.77, 1.98, 11.7], [-1.69, 1.96, 11.78], [-3.5, -0.6, 12.4], [-8.57, -0.6, 12.4], [-5.07, -1.73, 12.65], [-2.53, 3.46, 12.65], [-6.63, -2.87, 12.89], [-4.1, 2.33, 12.89], [-5.92, -0.25, 13.58], [-0.86, -0.25, 13.58], [-4.36, -2.45, 14.31], [-1.83, 2.74, 14.31], [-7.6, -3.71, 14.75], [-5.07, 1.48, 14.75], [-3.24, 0.22, 15.19], [-8.31, 0.22, 15.19], [-4.21, 3.22, 15.92], [-6.75, -1.97, 15.92], [-0.97, 0.64, 16.61], [-6.04, 0.64, 16.61], [-2.53, -0.5, 16.86], [-7.6, -0.5, 16.86], [-4.1, -1.63, 17.1], [-9.17, -1.63, 17.1], [-3.39, 0.98, 17.79], [-8.46, 0.98, 17.79], [-1.83, -1.21, 18.52], [-6.89, -1.21, 18.52], [-5.07, -2.47, 18.96], [-2.53, 2.72, 18.96], [-8.31, -3.73, 19.4], [-5.78, 1.46, 19.4], [-9.28, -0.74, 20.14], [-4.21, -0.74, 20.14], [-6.04, -3.32, 20.82], [-3.5, 1.88, 20.82], [-7.6, -4.45, 21.07], [-5.07, 0.74, 21.07], [-1.56, -0.39, 21.31], [-6.63, -0.39, 21.31], [-8.45, -2.96, 21.94], [-5.9, 2.22, 22.03], [-9.36, 0.26, 22.76], [-4.32, -0.06, 22.68], [-2.43, -1.29, 23.19], [-7.81, -1.24, 23.2], [-6.04, -2.51, 23.72], [-2.7, 3.28, 23.35], [-6.72, 0.51, 24.34], [-1.96, 0.67, 24.12], [-3.89, -1.66, 25.01], [-8.49, -2.31, 25.22], [-5.15, -3.23, 25.27], [-2.7, 2.26, 24.98], [-8.94, 0.59, 25.58], [-4.54, 1.75, 24.61], [-6.05, -1.86, 26.33], [-3.5, 3.8, 25.79], [-6.68, 1.3, 26.81], [-2.93, 1.16, 26.59], [-4.93, 0.09, 26.11], [-4.81, 0.14, 53.64], [-5.51, 2.59, 53.43], [-4.25, -0.01, 51.18], [-1.87, 1.01, 50.96], [-5.95, 0.58, 48.16], [-3.58, 1.61, 47.88], [-2.31, -0.99, 45.67], [-2.99, 1.45, 45.4], [-4.86, 0.08, 42.71], [-5.54, 2.52, 42.44], [-4.27, -0.08, 40.23], [-1.9, 0.94, 39.96], [-5.95, 0.58, 37.27], [-3.58, 1.61, 37.0], [-2.31, -0.99, 34.78], [-2.99, 1.45, 34.51], [-4.88, 0.1, 31.74], [-5.51, 2.56, 31.63], [-4.2, -0.06, 29.22], [-1.78, 0.97, 29.06], [-6.5, -3.32, 53.64], [-7.2, -0.87, 53.43], [-5.94, -3.47, 51.18], [-6.09, 2.74, 50.96], [-7.64, -2.88, 48.16], [-5.27, -1.85, 47.88], [-6.53, 0.74, 45.67], [-4.68, -2.01, 45.4], [-6.55, -3.38, 42.71], [-7.23, -0.94, 42.44], [-5.96, -3.54, 40.23], [-6.13, 2.67, 39.96], [-7.64, -2.88, 37.27], [-5.27, -1.85, 37.0], [-6.53, 0.74, 34.78], [-4.68, -2.01, 34.51], [-6.54, -3.34, 31.8], [-7.25, -0.89, 31.53], [-5.96, -3.48, 29.33], [-6.08, 2.65, 29.18], [-3.13, 3.6, 53.64], [-1.29, 0.86, 53.43], [-2.57, 3.45, 51.18], [-7.78, -0.72, 50.96], [-1.73, -1.15, 48.16], [-9.49, -0.12, 47.88], [-8.22, -2.72, 45.67], [-8.91, -0.28, 45.4], [-3.17, 3.54, 42.71], [-1.32, 0.79, 42.44], [-2.58, 3.38, 40.23], [-7.82, -0.79, 39.96], [-1.73, -1.15, 37.27], [-9.49, -0.12, 37.0], [-8.22, -2.72, 34.78], [-8.91, -0.28, 34.51], [-3.1, 3.57, 31.74], [-1.31, 0.82, 31.58], [-2.58, 3.42, 29.24], [-7.83, -0.73, 29.04]], "largest_force_eV_per_A": 0.078}, "notes_on_the_results": {"warnings": ["CaPtF₆'s bare levels, and so the dipole, are those of its partly filled plane, and may be far from a real surface's. So may the line-up, where the crystals hardly bond.", "The joined cell has rearranged, moving an atom of F in CaPtF₆ by 1.4 Å, and another search could end elsewhere.", "Alone, the slab of CaPtF₆ has rearranged, moving an atom of F by 1.4 Å, much as in the joined cell. Its bare levels are that slab's, and the work is measured against it.", "The calculated cell of GeSe differs in shape from its measured one by over 5%, so the fit and the strains may not be the real crystal's."]}, "run_times": ["structure search with the learned potential PET-MAD and D3 (140 atoms): 376 s on 16 vCPUs (AMD EPYC).", "r²SCAN+rVV10 potentials and edges of a bulk crystal in our DFT code, 2 runs (8 atoms): 7 to 10 s each on 16 vCPUs (AMD EPYC, Intel Xeon).", "HSE06 band edges of a bulk crystal in our DFT code, 2 runs (8 atoms): 7 to 10 s each on 16 vCPUs (AMD EPYC).", "r²SCAN+rVV10 relaxation of a slab in our DFT code, 3 runs (60 to 140 atoms): 75 to 636 s each on 16 vCPUs (Intel Xeon).", "r²SCAN+rVV10 single point of a slab in our DFT code, 3 runs (60 to 140 atoms): 36 to 230 s each on 16 vCPUs (Intel Xeon)."]}